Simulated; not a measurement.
{"formula": "Zr2Pt2GaSb", "space_group": "I-42d", "property": "quasiparticle band gap", "method": {"name": "G₀W₀ from r²SCAN with the DFT code's correction for the incomplete basis, without phonons or spin–orbit coupling, but for the values that name the coupling", "program": "The DFT code, with the basis correction from", "known_error": "In our tests on 13 compounds of Ru, Pd, Os, Ir or Pt, G₀W₀ from r²SCAN with the basis correction and the self-energy's diagonal alone missed 8 measured band gaps by 0.1 eV on average (by 13% in the median) and by 0.3 at worst, and was too wide in 5 and too narrow in 3. It lay from 0.12 eV below to 0.54 eV above the 5 measured optical gaps, which excitons can lower, and differed from them by 10% in the median. Spin–orbit coupling was included in those tests."}, "notes": ["For the gap with spin–orbit coupling, each band edge is moved as the coupling moves it in r²SCAN.", "Coordinates of k are in the reciprocal axes of the conventional cell."], "values": {"band_gap_eV": 1.26, "gap_type": "direct, or nearly so", "valence_top_at": "Γ", "conduction_bottom_at": "Γ", "least_direct_gap_eV": 1.26, "numerical_error_eV": 0.25, "quasiparticle_weight_at_valence_top": 0.77, "quasiparticle_weight_at_conduction_bottom": 0.77, "gap_between_the_same_states_in_r²SCAN_eV": 1.21, "gap_between_the_same_states_with_bare_exchange_eV": 4.7, "band_gap_with_spin_orbit_eV": 1.14, "least_direct_gap_with_spin_orbit_eV": 1.14}, "structure": {"cell": {"a": 6.292, "c": 12.567}, "sites": [["Zr", "8c", 0, 0, 0.2446], ["Pt", "8d", 0.2443, 0.25, 0.125], ["Ga", "4a", 0, 0, 0], ["Sb", "4b", 0, 0, 0.5]], "relaxed_in": "r²SCAN", "starting_structure": "a calculated one from the Open Quantum Materials Database"}, "ground_state": {"method": "r²SCAN", "program": "dft", "energy_above_hull_meV_per_atom": 0, "band_gap_eV": 1.21, "band_gap_with_spin_orbit_eV": 1.08, "magnetic_order": "none"}, "notes_on_the_results": {"notes": ["Other k-points, in another valley or along a flat band, lie so near an edge in energy that whether the gap is direct is too close to tell. Taken at face value, the valence band is 0.05 eV lower at a point near k = (0.2, 0.2, 0) than at Γ, and the conduction band is 0.03 eV higher at the zone-boundary point k = (0, 0, 1) than at Γ.", "On 64 k-points, with the screening and the empty bands cut off at 100 eV, G₀W₀'s gap is an unconverged 1.45 eV between the final edge states. Extrapolating the mesh, from 32 and 64 points, changes that by 0.00 eV. The DFT code's own correction for the incomplete basis, taken from two further runs on that finer mesh, one without it and one with it and with the program's own choice of bands and screening cutoff, changes it by −0.19 eV. The numerical error is about ±0.25 eV, mostly from the basis. The basis's share of that error isn't measured for this crystal, but is taken as 40% of the correction, and at least 0.25 eV.", "The compact d levels of Pt converge very slowly with the basis in GW, so where they form a band edge, the gap rests on the DFT code's correction for that basis, and may be off by a few tenths of an eV. Its accuracy isn't established for Pt, where the error may be larger.", "As is usual, this G₀W₀ takes only the self-energy's diagonal, and linearises the quasiparticle equation. The weights Z are from the runs without the basis correction.", "The DFT code gives the quasiparticle levels and their correction for the basis, and our own scripts extrapolate them in k-points and interpolate them onto a denser mesh of k-points."]}, "run_times": {"this_property": ["G₀W₀@r²SCAN quasiparticle energies with their ground state, 2 runs (12 atoms, 653 bands, 100 eV screening cutoff): 43 s (32 k-points) and 2.1 min (4×4×4 k-mesh) on 16 vCPUs (Intel Xeon).", "r²SCAN single point with band energies, 2 runs (12 atoms, 36 k-points): 7 s (bands at 2 k-points) and 9 s (bands at 8 k-points) on 4 vCPUs (AMD EPYC).", "G₀W₀@r²SCAN quasiparticle energies without the basis correction, with their ground state (12 atoms, 4×4×4 k-mesh, 653 bands, 100 eV screening cutoff): 2.4 min on 4 vCPUs (Intel Xeon).", "G₀W₀@r²SCAN quasiparticle energies with the basis correction, with their ground state (12 atoms, 4×4×4 k-mesh, 436 bands, 100 eV screening cutoff): 2.7 min on 4 vCPUs (Intel Xeon).", "r²SCAN+SOC single point with band energies (12 atoms, 36 k-points, with a search for the band edges over many further k-points): 32 s on 16 vCPUs (Intel Xeon).", "Together these used 74 vCPU-minutes."]}}